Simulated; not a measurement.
{"formula": "Pd6Cu5Ag", "space_group": "Cmmm", "property": "relaxed structure and formation energy", "method": {"name": "r²SCAN", "program": "dft", "known_error": "On alloys and other crystals with few anions or none in our tests, it missed measured formation enthalpies by 0.05 eV per atom and volumes by 1.5% on average. Its competing phases and elements may have used any of our builds. Put on one zero, their energies agreed within 0.13 meV per atom in nine of ten, but about one magnetic run in fifty ended in another state."}, "notes": ["A learned potential took the relaxation's first steps, and DFT finished it. No distortion of lower symmetry was looked for, except any that an order of spins or orbitals brings, so the crystal may be unstable against one.", "The hull is built from a list of measured and predicted phases of these elements, in the same method. Most of those were relaxed by a learned potential and then loosely by DFT, which in a few left the potential's cell as it was.", "In our tests the cohesive energies of 22 transition metals missed by 0.4 eV per atom on average, and a compound carries its elements' errors in proportion.", "The states at the Fermi level are averaged over about 0.1 eV.", "A label such as Pd1 counts that element's sites, in the structure's order.", "The formation energy is relative to fcc Pd (ferromagnetic in r²SCAN, unlike the real metal; the moments lower that metal by about 10 meV per Pd atom), fcc Cu and fcc Ag.", "Our list of phases has no other structure of this formula, so none was compared."], "structure": {"cell": {"a": 3.911, "b": 11.776, "c": 7.166}, "sites": [["Pd", "4k", 0, 0, 0.2355], ["Pd", "8n", 0, 0.3308, 0.2428], ["Cu", "2b", 0.5, 0, 0], ["Cu", "4i", 0, 0.1672, 0], ["Cu", "4j", 0, 0.1698, 0.5], ["Ag", "2c", 0.5, 0, 0.5]], "relaxed_in": "r²SCAN", "before_relaxation": {"source": "a calculated one from the Alexandria database", "space_group": "Cmmm", "cell": {"a": 4.014, "b": 12.114, "c": 7.059}, "sites": [["Pd", "4k", 0, 0, 0.2343], ["Pd", "8n", 0, 0.3304, 0.243], ["Cu", "2b", 0.5, 0, 0], ["Cu", "4i", 0, 0.1671, 0], ["Cu", "4j", 0, 0.1684, 0.5], ["Ag", "2c", 0.5, 0, 0.5]]}}, "values": {"formation_energy_eV_per_atom": -0.082, "energy_above_hull_meV_per_atom": 34, "cohesive_energy_eV_per_atom": 3.99, "band_gap_eV": 0.0, "states_at_fermi_level_per_eV_per_atom": 0.44, "unenhanced_sommerfeld_coefficient_mJ_per_K2_per_mol_of_atoms": 1.03, "density_g_per_cm3": 10.71, "volume_Å3_per_atom": 13.75, "magnetic_order": "none", "dimensions_of_bonding": 3, "is_polar": false, "nearest_neighbours_Å": {"Pd–Cu": 2.58, "Pd–Ag": 2.71}, "neighbours": {"Pd1": "6 Cu (2 at 2.58, 2 at 2.59 and 2 at 2.76 Å), 2 Ag at 2.72 Å and 4 Pd at 2.79 Å [cuboctahedron]", "Pd2": "7 Cu at 2.60 to 2.69 Å, 1 Ag at 2.71 Å and 4 Pd (2 at 2.73 and 2 at 2.79 Å) [cuboctahedron]", "Cu1": "8 Pd (4 at 2.58 and 4 at 2.64 Å) and 4 Cu at 2.77 Å [cuboctahedron]", "Cu2": "8 Pd (2 at 2.59, 2 at 2.60 and 4 at 2.62 Å) and 4 Cu (2 at 2.76 and 2 at 2.77 Å) [cuboctahedron]", "Cu3": "8 Pd (2 at 2.64, 4 at 2.69 and 2 at 2.76 Å), 2 Cu at 2.72 Å and 2 Ag at 2.80 Å [cuboctahedron]", "Ag": "8 Pd (4 at 2.71 and 4 at 2.72 Å) and 4 Cu at 2.80 Å [cuboctahedron]"}, "shortest_distances_of_other_pairs_Å": {"Ag–Ag": 3.91}, "lowest_mixture_of_other_formulas": [{"formula": "PdCu", "space_group": "Pm-3m", "share_of_atoms": 0.833, "formation_energy_eV_per_atom": -0.124, "structure_is_from": "the Materials Project"}, {"formula": "PdAg", "space_group": "R-3m", "share_of_atoms": 0.167, "formation_energy_eV_per_atom": -0.076, "structure_is_from": "the Materials Project"}], "energy_above_that_mixture_meV_per_atom": 34}, "notes_on_the_results": {"notes": ["No lower state came from starting with parallel spins."]}, "run_times": {"relaxation_and_ground_state": ["The learned potential PET-MAD, first guess at the structure, which DFT may not use (12 atoms): 13 s on 4 vCPUs (AMD EPYC).", "r²SCAN single point, 5 runs (12 atoms): from 10 s (225 k-points, light settings) to 31 s (225 k-points, spin-polarised, light settings) on 4 vCPUs, summing to 1.7 min.", "r²SCAN relaxation, 2 runs (12 atoms, 6 steps): 13 s (540 k-points) and 22 s (240 k-points) on 16 vCPUs.", "r²SCAN single point with band energies (12 atoms, 300 k-points, bands at 244 k-points): 12 s on 16 vCPUs (AMD EPYC).", "Together these used 20 vCPU-minutes."]}}